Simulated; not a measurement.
{"subject": "A step of wet etching: the Si–H bond of Si(GeH₃)₂(OH)–H, attacked in water by HF₂⁻, with 3 further water molecules", "context": "The cluster is a free molecule that stands for one site of SiGe, with no lattice to hold it. The etchant is met in buffered and dilute HF. Clusters and etchants are crossed systematically, so this needn't be a workable etch, and one step's rate isn't a film's etch rate.", "cluster_smiles": "O[Si:1]([GeH3])([GeH3])[H:2]", "etchant_smiles": "[F-:3].F", "numbered_atoms": "1 is the centre, 2 leaves it, and 3 or an atom like it attacks. Protons on N, O, S and halogens are free to move, so the names are of the starting forms.", "total_charge": -1, "method": {"search": "A learned potential (OrbMol-v2), with a correction for the solvent that we fitted to DFT, searched at random for the complexes, intermediates and saddles, with protons passing directly or by way of the other molecules. It kept only paths on which the named etchant breaks the named bond, though a water may bind the centre too, and which leave the cluster's other bonds whole. So an attack by another of the molecules, on another bond or on a capping group may be faster. Most of that search ran on a quicker network that we taught to copy the potential, which then refined the lowest. All structures are closed shells, so no path by way of radicals, or of the solid's own electrons and holes, was searched.", "structures_and_vibrations": "B3LYP-D4 in PySCF, in a C-PCM continuum of water with SMD's radii (but at least 2 Å for metals), then converged the lowest candidates, followed each saddle downhill to both its ends by relaxations in short steps, and gave the vibrations, by differences of its forces. Its basis is def2-SVP on H to F, and def2-TZVP on heavier atoms without the main groups' f functions, with diffuse functions on N, chalcogens and halogens. Every structure, vibration and energy here is from DFT or beyond. ", "energies": "Final energies are single points by PySCF, in the def2-TZVPD basis with density fitting, in SMD's continuum of water at 25 °C, with SMD18's radii for Br and I and at least 2 Å for each metal. Elements past Kr have def2's scalar-relativistic core potentials, and there is no other relativity, no spin–orbit coupling and no counterpoise correction. The second continuum is C-PCM, with 1.2 times the van der Waals radii (1.32 Å for H, and at least 2.4 Å for metals) and no surface tensions. The values in a vacuum are on the same structures. There most ions with two or more negative charges don't bind their last electrons, which only the basis holds in. CCSD(T) is a composite estimate of its basis limit in a vacuum, with ωB97M-V's solvation energy added: Hartree–Fock in quadruple zeta, MP2's correlation extrapolated from triple and quadruple zeta (both by PySCF), and Psi4's DLPNO-CCSD(T) less its local MP2 in triple zeta, with its normal cut-offs, but for a tight one on pairs and looser ones on triples. The bases are jun-cc-pV(n+d)Z for H, B to F and Al to Cl, cc-pwCVnZ for the d block, and aug-cc-pwCVnZ less its highest diffuse shell for the heavier p block, with core potentials from Cu on. The d block's outer cores and the heavier p block's d shells are correlated, and other cores are frozen. On 14 small reactions of ours, the local approximation was 0.014 eV (0.6% of their mean size) from canonical CCSD(T) on average, and at most 0.04 eV (3%), and bound every complex a little too weakly.", "charges_and_bond_orders": "Charges, Wiberg's bond orders (both in intrinsic atomic orbitals) and frontier levels are ωB97M-V's in SMD. Atoms are numbered by their lines in that point's own structure, and angles are in degrees.", "free_energies": "A free energy adds to each method's energy the zero-point and thermal terms of a rigid rotor and harmonic oscillator, with Grimme's free-rotor entropy for soft modes, at 1 mol/L. Each state is the lowest arrangement that was found for it, with no symmetry number or entropy of conformers, so values are for one bond. Changes of conformer and of hydrogen bonds, the moves of protons away from an intermediate's centre or within the reactants' and products' complexes, and a metal's uptake of water are all taken to be fast.", "barriers_and_rates": "The barrier is the largest rise in free energy along the path, from the separate reactants, their complex, or any intermediate that is reached before that rise's top. B3LYP-D4, with estimated thermal terms, judges which minima off the path are so reached. But where such a minimum seemed deep enough to raise the barrier, and its way in lay within about 30 kJ/mol of that top, ωB97M-V at 25 °C settles it for all methods. Every method's barrier is along the path that is lowest by ωB97M-V, which needn't be its own lowest. Rates are Eyring's, with no tunnelling or recrossing. The continuum is that of pure water at 25 °C at every temperature, which is a rough stand-in for a hot or concentrated bath, and its own entropy is counted in the energy. Bringing molecules together costs a gas's entropy here, so a barrier from the separate reactants probably grows too fast with temperature, by roughly 15 kJ/mol in 100 K, and these rates give no reliable activation energy."}, "known_errors": "These calculations missed their check against measurements, in every method. On 31 measured rates of molecules in water, ωB97M-V's barriers are 13 kJ/mol (17%) off on average, which is over a hundredfold in rate. It orders 49 of 53 clearly different pairs of molecules' rates rightly, but its differences are about as far off as the measured ones are large. Against 19 etch rates of Si, Ge and their compounds, each taken as one site's barrier, it's 27 kJ/mol (30%) off, and orders only 16 of 21 clear pairs rightly, so it doesn't predict selectivities. Its 22 activation energies are 30 kJ/mol (51%) too low on average. No molecule tested an oxidation, fluoride's attack on Si, or any bond of Si or Ge but Si–O, and nothing tested HfO₂, ZrO₂, a low-k film or any III–V compound but AlN. For Si–Si and Si–H bonds, ωB97M-V's barriers are 4 kJ/mol (5%) off on average against five etch rates of silicon, in baths with no oxidant. In our own tests, three new searches in place of the one, with an earlier and less thorough way of following them up, moved 102 barriers by 4 kJ/mol (6%) on average, 13 of them by over 10, and by at most 26. Converging and vibrating the structures again in a triple-zeta basis on every atom moved 21 smaller cases' barriers by 1.2 kJ/mol (1.4%) on average, and by at most 4. The forces leave out the grid's response. Adding it, on a finer grid, moved 34 structures' free energies by 0.3 kJ/mol on average (0.4% of a typical barrier), and by at most 3.", "separate_reactants": {"about": "The zero of every level is the cluster alone at 1 mol/L, and the etchant together with its waters at 1 mol/L, each in the continuum. The etchant's waters are arranged as in a further search, for forms with fewer hydrogen bonds, whose softer vibrations lower the free energy. ", "cluster": {"centre": "Si2", "centre's_charge": 0.78, "centre's_neighbours": [{"atoms": "Si2–H6", "group": "H, which leaves", "length_ang": 1.485, "bond_order": 0.93, "charge": -0.14}, {"atoms": "Si2–O1", "group": "OH", "length_ang": 1.675, "bond_order": 0.74, "charge": -0.91, "hydrogen_bonds_accepted": 0, "angle_from_the_leaving_atom": 104}, {"atoms": "Si2–Ge3", "group": "GeH₃", "length_ang": 2.397, "bond_order": 0.95, "charge": 0.18, "angle_from_the_leaving_atom": 110}, {"atoms": "Si2–Ge4", "group": "GeH₃", "length_ang": 2.397, "bond_order": 0.95, "charge": 0.18, "angle_from_the_leaving_atom": 110}], "highest_filled_eV": -9.087, "lowest_empty_eV": 0.9}, "etchant_with_its_waters": {"molecules": "HF₂⁻ + 3 H₂O", "highest_filled_eV": -11.33, "imaginary_modes_counted_as_real_per_cm": ["52i"]}}, "mechanism": "associative: the centre takes a new group, and the bond breaks afterwards", "lowest_path_found": [{"point": "the reactants' complex", "molecules": "Ge₂SiH₈O + HF₂⁻ + 3 H₂O", "free_energy_at_25_C_kJ_per_mol": {"ωB97M-V": 27.5, "PBE0-D3(BJ)": 22.4, "r²SCAN-D4": 17.9, "LC-ωPBE-D3(BJ)": 30.7, "ωB97M-V in C-PCM": 29.1}, "energy_without_thermal_terms_by_ωB97M-V_kJ_per_mol": -46.8, "centre": "Si2", "centre's_charge": 0.77, "centre's_neighbours": [{"atoms": "Si2–H5", "group": "H, which leaves", "length_ang": 1.487, "bond_order": 0.92, "charge": -0.14}, {"atoms": "Si2–O1", "group": "OH", "length_ang": 1.663, "bond_order": 0.76, "charge": -0.91, "hydrogen_bonds_accepted": 1, "angle_from_the_leaving_atom": 106}, {"atoms": "Si2–Ge3", "group": "GeH₃", "length_ang": 2.397, "bond_order": 0.94, "charge": 0.17, "angle_from_the_leaving_atom": 108}, {"atoms": "Si2–Ge4", "group": "GeH₃", "length_ang": 2.396, "bond_order": 0.95, "charge": 0.18, "angle_from_the_leaving_atom": 109}]}, {"point": "saddle 1", "what": "Between the two ends of its descents, Si2–F6 forms.", "unstable_mode_per_cm": "102i", "that_mode_mostly_changes": ["Si2–F6"], "free_energy_at_25_C_kJ_per_mol": {"ωB97M-V": 56.9, "PBE0-D3(BJ)": 59.6, "r²SCAN-D4": 49.6, "LC-ωPBE-D3(BJ)": 68.4, "ωB97M-V in C-PCM": 51.0}, "energy_without_thermal_terms_by_ωB97M-V_kJ_per_mol": -19.9, "centre": "Si2", "centre's_charge": 0.9, "centre's_neighbours": [{"atoms": "Si2–H5", "group": "H, which leaves", "length_ang": 1.487, "bond_order": 0.87, "charge": -0.19}, {"atoms": "Si2–O1", "group": "OH", "length_ang": 1.668, "bond_order": 0.75, "charge": -0.92, "hydrogen_bonds_accepted": 0, "angle_from_the_leaving_atom": 119}, {"atoms": "Si2–Ge3", "group": "GeH₃", "length_ang": 2.449, "bond_order": 0.85, "charge": 0.08, "angle_from_the_leaving_atom": 98}, {"atoms": "Si2–Ge4", "group": "GeH₃", "length_ang": 2.401, "bond_order": 0.91, "charge": 0.15, "angle_from_the_leaving_atom": 116}, {"atoms": "Si2–F6", "group": "F", "length_ang": 2.127, "bond_order": 0.21, "charge": -0.64, "hydrogen_bonds_accepted": 2, "angle_from_the_leaving_atom": 81}]}, {"point": "intermediate 1", "what": "an adduct", "molecules": "Ge₂SiH₈OF⁻ + HF + 3 H₂O", "free_energy_at_25_C_kJ_per_mol": {"ωB97M-V": 43.2, "PBE0-D3(BJ)": 45.8, "r²SCAN-D4": 40.6, "LC-ωPBE-D3(BJ)": 49.1, "ωB97M-V in C-PCM": 33.3}, "energy_without_thermal_terms_by_ωB97M-V_kJ_per_mol": -30.9, "centre": "Si2", "centre's_charge": 0.85, "centre's_neighbours": [{"atoms": "Si2–H5", "group": "H, which leaves", "length_ang": 1.486, "bond_order": 0.9, "charge": -0.18}, {"atoms": "Si2–O1", "group": "OH", "length_ang": 1.887, "bond_order": 0.44, "charge": -0.81, "hydrogen_bonds_accepted": 2, "angle_from_the_leaving_atom": 86}, {"atoms": "Si2–Ge3", "group": "GeH₃", "length_ang": 2.403, "bond_order": 0.93, "charge": 0.16, "angle_from_the_leaving_atom": 121}, {"atoms": "Si2–Ge4", "group": "GeH₃", "length_ang": 2.403, "bond_order": 0.93, "charge": 0.16, "angle_from_the_leaving_atom": 120}, {"atoms": "Si2–F6", "group": "F", "length_ang": 1.785, "bond_order": 0.41, "charge": -0.69, "hydrogen_bonds_accepted": 0, "angle_from_the_leaving_atom": 90}]}, {"point": "saddle 2", "what": "Between the two ends of its descents, Si2–H5 breaks, H22 moves from F7 to O9 and H24 moves from O9 to H5.", "unstable_mode_per_cm": "919i", "that_mode_mostly_changes": ["H5–H24", "O9–H24"], "free_energy_at_25_C_kJ_per_mol": {"ωB97M-V": 82.4, "PBE0-D3(BJ)": 70.9, "r²SCAN-D4": 53.6, "LC-ωPBE-D3(BJ)": 88.6, "ωB97M-V in C-PCM": 78.1}, "energy_without_thermal_terms_by_ωB97M-V_kJ_per_mol": 11.9, "centre": "Si2", "centre's_charge": 1.09, "centre's_neighbours": [{"atoms": "Si2–H5", "group": "H, which leaves", "length_ang": 1.84, "bond_order": 0.35, "charge": -0.32}, {"atoms": "Si2–O1", "group": "OH", "length_ang": 1.665, "bond_order": 0.75, "charge": -0.93, "hydrogen_bonds_accepted": 0, "angle_from_the_leaving_atom": 91}, {"atoms": "Si2–Ge3", "group": "GeH₃", "length_ang": 2.393, "bond_order": 0.9, "charge": 0.15, "angle_from_the_leaving_atom": 79}, {"atoms": "Si2–Ge4", "group": "GeH₃", "length_ang": 2.395, "bond_order": 0.9, "charge": 0.15, "angle_from_the_leaving_atom": 82}, {"atoms": "Si2–F6", "group": "F", "length_ang": 1.708, "bond_order": 0.47, "charge": -0.65, "hydrogen_bonds_accepted": 0, "angle_from_the_leaving_atom": 176}], "other_changing_bonds": [{"atoms": "H5–H24", "length_ang": 1.063, "bond_order": 0.35}, {"atoms": "F7–H22", "length_ang": 1.421, "bond_order": 0.21}, {"atoms": "O9–H22", "length_ang": 1.04, "bond_order": 0.63}, {"atoms": "O9–H24", "length_ang": 1.169, "bond_order": 0.47}], "other_imaginary_modes_counted_as_real_per_cm": ["24i"]}, {"point": "the products' complex", "molecules": "Ge₂SiH₇OF + F⁻ + H₂ + 3 H₂O", "free_energy_at_25_C_kJ_per_mol": {"ωB97M-V": -57.5, "PBE0-D3(BJ)": -48.2, "r²SCAN-D4": -63.7, "LC-ωPBE-D3(BJ)": -48.7, "ωB97M-V in C-PCM": -60.5}, "energy_without_thermal_terms_by_ωB97M-V_kJ_per_mol": -102.4, "centre": "Si2", "centre's_charge": 1.19, "centre's_neighbours": [{"atoms": "Si2–H5", "group": "H₂, which leaves", "length_ang": 3.508, "bond_order": 0, "charge": -0.0}, {"atoms": "Si2–O1", "group": "OH", "length_ang": 1.627, "bond_order": 0.85, "charge": -0.94, "hydrogen_bonds_accepted": 0}, {"atoms": "Si2–Ge3", "group": "GeH₃", "length_ang": 2.393, "bond_order": 0.93, "charge": 0.18}, {"atoms": "Si2–Ge4", "group": "GeH₃", "length_ang": 2.4, "bond_order": 0.91, "charge": 0.15}, {"atoms": "Si2–F6", "group": "F", "length_ang": 1.648, "bond_order": 0.58, "charge": -0.6, "hydrogen_bonds_accepted": 0}]}], "barrier": {"at_25_C_kJ_per_mol": {"ωB97M-V": 82.4, "PBE0-D3(BJ)": 70.9, "r²SCAN-D4": 53.6, "LC-ωPBE-D3(BJ)": 88.6, "ωB97M-V in C-PCM": 78.1}, "range_over_the_methods_kJ_per_mol": 35.0, "that_range_as_percent_of_ωB97M-V's_barrier": 42, "by_ωB97M-V_it_runs": "from the separate reactants to saddle 2", "its_parts_by_ωB97M-V_kJ_per_mol": {"energy_in_a_vacuum": -51.6, "the_continuum": 63.6, "zero_point_energy": 5.1, "thermal_enthalpy": -8.1, "minus_T_times_entropy": 73.5}, "the_same_rise_by_the_structures'_B3LYP-D4_kJ_per_mol": 90.0}, "rates": [{"celsius": 25, "barrier_by_ωB97M-V_kJ_per_mol": 82.4, "log10_of_the_rate_per_second_with_1_mol_per_L_of_etchant": {"ωB97M-V": -1.6, "PBE0-D3(BJ)": 0.4, "r²SCAN-D4": 3.4, "LC-ωPBE-D3(BJ)": -2.7, "ωB97M-V in C-PCM": -0.9}, "log10_of_the_dilute_rate_constant_from_the_separate_reactants_by_ωB97M-V_L_per_mol_s": -1.6}, {"celsius": 80, "barrier_by_ωB97M-V_kJ_per_mol": 95.2, "log10_of_the_rate_per_second_with_1_mol_per_L_of_etchant": {"ωB97M-V": -1.2, "PBE0-D3(BJ)": 0.5, "r²SCAN-D4": 3.1, "LC-ωPBE-D3(BJ)": -2.1, "ωB97M-V in C-PCM": -0.6}}], "net_reaction": {"about": "That bond's reaction with the neutral reagent, between separate molecules in the continuum with no explicit water, each at 1 mol/L but for water, which is pure. Against eight measured equilibria, ωB97M-V's net reactions are 28 kJ/mol (109%) too favourable for the four in which HF replaces a borate's OH, and 6 (47%) off on average for the rest. Against the NBS tables (Wagman et al., J. Phys. Chem. Ref. Data 11, Suppl. 2, 1982), ωB97M-V in SMD hydrates a lone HF 14 kJ/mol (43%) too weakly, and a water 4 kJ/mol (16%) too strongly, which by itself makes the side with HF too high.", "smiles": "F + O[SiH]([GeH3])[GeH3] >> O[Si](F)([GeH3])[GeH3] + [H][H]", "free_energy_at_25_C_kJ_per_mol": {"ωB97M-V": -109.9, "PBE0-D3(BJ)": -98.8, "r²SCAN-D4": -114.3, "LC-ωPBE-D3(BJ)": -104.0, "CCSD(T)": -106.7, "ωB97M-V in C-PCM": -113.0}, "energy_without_thermal_terms_by_ωB97M-V_kJ_per_mol": -106.1}, "starts_in_the_search": 9130, "series": ["Si–H, with OH or GeH₃ on the centre, in which what changes is the number of GeH₃ groups on the centre", "M(OH)–H with two M′H₃ groups, in which what changes is the elements M and M′", "Si(GeH₃)₂(OH)–H with each etchant"], "structures_ang": {"the separate cluster": ["O -0.888 0.195 2.021", "Si 0.234 -0.151 0.826", "Ge 0.859 1.815 -0.393", "Ge -0.575 -1.838 -0.672", "H -1.759 0.521 1.744", "H 1.406 -0.667 1.578", "H 1.937 1.473 -1.443", "H 1.424 2.909 0.540", "H -0.359 2.405 -1.136", "H -1.830 -1.343 -1.421", "H -0.950 -3.135 0.079", "H 0.502 -2.183 -1.724"], "the reactants' complex": ["O -0.283 1.760 -0.707", "Si 1.147 1.694 0.140", "Ge 0.910 0.511 2.212", "Ge 2.900 0.694 -1.152", "H 1.505 3.106 0.441", "F -2.029 -2.626 0.770", "F -3.203 -0.973 -0.309", "O -2.724 1.480 0.776", "O -1.104 -0.427 -1.946", "O 0.307 -2.433 -0.623", "H -0.467 -2.571 -0.034", "H 0.540 -0.968 1.976", "H -0.177 1.131 3.117", "H 2.245 0.539 2.991", "H 2.680 -0.823 -1.323", "H 4.258 0.893 -0.442", "H 3.003 1.320 -2.560", "H -2.600 -1.852 0.276", "H -1.887 1.705 0.321", "H -2.944 0.591 0.421", "H -0.514 -1.136 -1.596", "H -1.948 -0.588 -1.464", "H 0.954 -1.962 -0.075", "H -0.568 0.937 -1.209"], "saddle 1": ["O 0.182 -0.468 -1.479", "Si -1.089 -0.857 -0.472", "Ge -2.627 -1.434 -2.288", "Ge -2.379 0.881 0.568", "H -1.076 -2.173 0.221", "F 0.240 -0.394 1.123", "F 2.980 2.409 0.318", "O 1.038 1.971 1.661", "O 2.868 -0.128 -0.842", "O 2.453 -1.785 1.359", "H 1.080 -0.297 -1.107", "H -2.142 -2.559 -3.254", "H -4.009 -1.942 -1.775", "H -2.993 -0.255 -3.238", "H -2.523 0.726 2.101", "H -3.817 0.983 -0.003", "H -1.724 2.265 0.328", "H 2.137 2.247 0.892", "H 0.305 2.562 1.423", "H 0.711 1.042 1.448", "H 3.005 0.770 -0.483", "H 2.909 -0.719 -0.056", "H 2.887 -1.540 2.190", "H 1.585 -1.306 1.366"], "intermediate 1": ["O -0.741 0.661 0.143", "Si -0.127 0.851 -1.632", "Ge 1.451 2.564 -1.043", "Ge 0.617 -1.434 -1.675", "H -1.533 1.188 -1.977", "F 0.332 1.062 -3.344", "F -2.091 2.430 0.986", "O -2.203 -1.570 0.705", "O 1.113 -0.004 2.086", "O -0.284 -2.332 2.519", "H -0.035 0.477 0.811", "H 2.872 2.233 -1.568", "H 1.089 3.931 -1.681", "H 1.597 2.822 0.478", "H 1.317 -1.872 -0.364", "H 1.611 -1.736 -2.825", "H -0.563 -2.425 -1.863", "H -1.485 1.649 0.615", "H -2.133 -2.141 -0.076", "H -1.728 -0.738 0.446", "H 1.954 -0.233 1.662", "H 0.690 -0.872 2.300", "H -0.690 -2.384 3.397", "H -1.030 -2.130 1.900"], "saddle 2": ["O 0.744 -0.584 1.672", "Si -0.824 -0.938 1.237", "Ge -1.421 -3.204 0.749", "Ge -2.216 0.827 0.411", "H -0.353 -1.039 -0.539", "F -1.373 -0.905 2.854", "F 2.795 -0.061 0.066", "O 0.732 2.362 -2.005", "O 1.271 -0.245 -1.844", "O 2.412 2.533 0.151", "H 1.018 0.713 -2.014", "H -2.396 -3.239 -0.454", "H -2.099 -4.000 1.896", "H -0.177 -4.022 0.319", "H -1.369 2.060 0.006", "H -2.962 0.378 -0.870", "H -3.293 1.353 1.397", "H 2.599 1.556 0.191", "H -0.179 2.469 -1.688", "H 1.295 2.544 -1.208", "H 1.456 -0.442 1.001", "H 2.001 -0.186 -1.106", "H 1.949 2.735 0.978", "H 0.389 -0.666 -1.202"], "the products' complex": ["O -0.603 0.063 -1.839", "Si 0.906 -0.508 -1.637", "Ge 1.162 -2.491 -2.950", "Ge 1.543 -0.736 0.666", "H -1.922 -2.135 -0.351", "F 1.961 0.590 -2.267", "F -1.583 1.584 -0.151", "O 0.122 3.313 0.791", "O -0.366 2.230 3.359", "O -1.921 0.250 2.068", "H -1.012 0.702 -1.149", "H 0.312 -3.634 -2.359", "H 2.635 -2.947 -2.966", "H 0.711 -2.252 -4.407", "H 0.552 -1.652 1.412", "H 2.943 -1.380 0.758", "H 1.590 0.625 1.385", "H -0.539 2.688 0.383", "H -0.246 4.198 0.652", "H -0.129 2.704 2.531", "H -0.915 1.484 3.030", "H -2.003 -2.862 -0.140", "H -1.388 -0.555 1.984", "H -1.811 0.720 1.196"]}, "run_times": ["search by a learned potential (OrbMol-v2) plus a model of solvation (24 atoms): 595 s on 32 vCPUs (AMD EPYC).", "convergence of saddles, with the descents to their ends, by B3LYP-D4 in C-PCM water, in PySCF, 2 runs (24 atoms): 644 to 1,095 s each on 8 vCPUs (AMD EPYC).", "relaxation of the lowest candidates by B3LYP-D4 in C-PCM water, in PySCF, 3 runs (24 atoms): 524 to 811 s each on 8 vCPUs (AMD EPYC).", "vibrations by B3LYP-D4 in C-PCM water, in PySCF, 6 runs (12 to 24 atoms): 107 to 1,246 s each on 16 vCPUs (AMD EPYC, Intel Xeon).", "search by a learned potential (OrbMol-v2) plus a model of solvation, 3 runs (12 atoms): 19 to 333 s each on 16 vCPUs (AMD EPYC).", "relaxation of the lowest candidates by B3LYP-D4 in C-PCM water, in PySCF, 5 runs (2 to 12 atoms): 12 to 159 s each on 4 vCPUs (AMD EPYC).", "vibrations by B3LYP-D4 in C-PCM water, in PySCF, 4 runs (2 to 12 atoms): 4 to 295 s each on 4 vCPUs (AMD EPYC).", "search by a learned potential (OrbMol-v2) plus a model of solvation, 2 runs (2 atoms): 11 to 13 s each on 4 vCPUs (AMD EPYC).", "def2-TZVPD single points in PySCF, in four functionals in SMD water, and in ωB97M-V also in C-PCM and a vacuum, 10 runs (2 to 24 atoms): 5 to 805 s each on 4 vCPUs (AMD EPYC, Intel Xeon)."]}